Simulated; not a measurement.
{"formula": "Ba3Ge2Si", "space_group": "Pnma", "property": "orbital make-up of the electronic states", "method": {"name": "r²SCAN, with Löwdin's projections of the states", "program": "our DFT code", "known_error": "In our tests on 61 crystals, our DFT code and VASP agreed within 0.05 eV on a centre and 1 point on a share nine times in ten, but another choice of orbitals often changes a share by 10 to 60% of itself, and typically moves a centre by 0.1 eV, or by 0.3 for an early metal's d and 0.7 for a metal's p."}, "notes": ["Our DFT code projects the states on free atoms' orbitals, made orthogonal by Löwdin's method, and our own script averages over energy, so counts and shares are approximate.", "A shell's centre is the mean energy of the middle 80% of its filled states, over all its element's atoms, and its marks are the means around their 10% and 90% points. Its count includes its share of the bonds, so a formally empty shell has one too.", "Energies are from the Fermi level, and states are counted down to −17 eV. A shell may have gaps between its marks, so its centre is a mean and needn't be a level. Weight in a distant band can pull a mark far out, and the centre too.", "Densities of states are of both spins, and are converged to about 5%, except beside narrow peaks and in dips. Those at the Fermi level are averaged over about 0.1 eV, so beside a steep edge they take in its tail.", "The rest of the states lies in shells that aren't named, such as most elements' outer s, or in no orbital, as between the atoms. Most metals' empty p shells aren't projected on, so their neighbours' counts and shares take in part of that weight.", "The empty d shell of Ba is projected on for the shares, and not for the counts.", "The d shell of Ba is wide enough to take in part of the neighbours' states, so its weight at the Fermi level can be too high.", "These states are calculated without spin–orbit coupling, which would split Ba 5p."], "structure": {"cell": {"a": 13.24, "b": 4.534, "c": 13.43}, "sites": [["Ba", "4c", 0.0871, 0.25, 0.116], ["Ba", "4c", 0.1868, 0.25, 0.7969], ["Ba", "4c", 0.392, 0.25, 0.0517], ["Ge", "4c", 0.2857, 0.25, 0.4813], ["Ge", "4c", 0.4468, 0.25, 0.815], ["Si", "4c", 0.1488, 0.25, 0.3565]], "relaxed_in": "r²SCAN", "starting_structure": "a calculated one from the Alexandria database"}, "values": {"filled_shells": {"Ba 5p": {"electrons_per_atom": 6.0, "centre_eV": -13.88, "lower_mark_eV": -14.2, "upper_mark_eV": -13.3}, "Ge 4s": {"electrons_per_atom": 1.6, "centre_eV": -7.71, "lower_mark_eV": -9.6, "upper_mark_eV": -4.2}, "Ge 4p": {"electrons_per_atom": 3.7, "centre_eV": -1.55, "lower_mark_eV": -5.3, "upper_mark_eV": -0.4}, "Si 3p": {"electrons_per_atom": 3.2, "centre_eV": -2.71, "lower_mark_eV": -8.5, "upper_mark_eV": -0.6}}, "states_at_the_fermi_level_per_eV_per_atom": 0.41, "mean_states_per_eV_per_atom_in_ranges_from_the_fermi_level": {"−1.5 to 0 eV": 0.68, "−0.3 to 0 eV": 0.58, "0 to 0.3 eV": 0.18, "0 to 1.5 eV": 0.59}, "shares_at_the_fermi_level_percent": {"Ba 5d": 43, "Ge 4p": 36, "Si 3p": 10, "Ge 4s": 1, "the rest": 9}, "states_at_the_fermi_level_per_eV_per_atom_of_its_element": {"Ba 5d": 0.35, "Ge 4s": 0.013, "Ge 4p": 0.44, "Si 3p": 0.24}}, "ground_state": {"method": "r²SCAN", "program": "our DFT code", "energy_above_hull_meV_per_atom": 73, "magnetic_order": "none"}, "notes_on_the_results": {"notes": ["Within 1.5 eV of the Fermi level the density of states, per eV and atom and averaged over about 0.1 eV, is highest (0.99) at −1.10 eV. It stays above half of that from −1.28 to −0.08 eV. Within 1.5 eV of the Fermi level it is lowest (0.14) at +0.20 eV."]}, "run_times": {"this_property": ["Our DFT code, r²SCAN single point with density of states, 2 runs (24 atoms, 72 k-points, 375-point k-mesh for the density of states): 1.7 to 2.2 min each on 16 vCPUs (Intel Xeon).", "Of these, the runs added for the analysis of the shells (methods run: r²SCAN) used 35 vCPU-minutes.", "Of these, the runs added for the analysis of the Fermi level (methods run: r²SCAN) used 27 vCPU-minutes.", "A calculation may also rest on runs that weren't added for it."]}}